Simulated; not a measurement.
{"formula": "CsDyS4", "space_group": "P4/nbm", "property": "point defect", "of": {"defect": "Dy vacancy"}, "method": {"name": "HSE06 supercell at one k-point, with the atoms held where r²SCAN+rVV10 left them after a search in PBEsol, and corrected for its size", "program": "VASP 6.6.1, with our DFT code for the band gap and the permittivities, and pydefect 0.10.1 for the correction"}, "notes": ["Charges from +3 to −3 were calculated, in a supercell of 48 atoms whose images lie 11.9 Å apart. There, at one mean-value k-point, away from Γ, VASP relaxed 20 defect structures with PBEsol, and then, with r²SCAN+rVV10, the best at each charge that the defect held. A relaxation stops, often at its first step in the second functional, once it is predicted to gain under 4 meV more in the first or 8 meV in the second, and that gain is counted. One that runs out of steps may have up to 50 meV left. The size correction (after Kumagai and Oba) uses a static permittivity of 7.0 to 10.0 by axis.", "The remaining notes are on the crystal's structure and ground state.", "Dy is calculated as trivalent, with its 4f electrons held in the core, so their moment and levels are left out. Its PAW file is pslibrary's, regenerated with an added f projector that was set by agreement with VASP.", "The gap in r²SCAN+rVV10 is typically 20 to 30% too narrow, by our tests."], "caution": "Some of these results are doubtful; see the notes after them.", "structure": {"origin_choice": 2, "cell": {"a": 5.931, "c": 8.568}, "sites": [["Cs", "2a", 0.25, 0.25, 0], ["Dy", "2b", 0.25, 0.25, 0.5], ["S", "8m", 0.1245, 0.8755, 0.3125]], "relaxed_in": "r²SCAN+rVV10", "starting_structure": "a calculated one from the Alexandria database"}, "values": {"host_band_gap_eV": 1.99, "stable_charges": null, "transition_levels": [{"charges": "0/-1", "above_valence_band_eV": null, "below_conduction_band_eV": null}, {"charges": "-1/-2", "above_valence_band_eV": null, "below_conduction_band_eV": null}, {"charges": "-2/-3", "above_valence_band_eV": null, "below_conduction_band_eV": null}]}, "ground_state": {"method": "r²SCAN+rVV10", "program": "our DFT code", "energy_above_hull_meV_per_atom": 2, "magnetic_order_without_4f_moments": "none"}, "notes_on_the_results": {"notes": ["VASP then ran HSE06 on two of the defect's structures and on the perfect cell, with the atoms held. Those are the states that were stable in r²SCAN or might become so, and the hybrid hasn't tested any other charge. The valence-band top is the perfect cell's highest level, moved by r²SCAN's step from its k-point to the true top, and the gap of 2.0 eV is HSE06's by our DFT code. The 4f electrons of Dy are held in the core, so any band edge, level or trapping that they would bring is left out.", "A carrier is widely spread in the hybrid. In so small a cell its exchange with itself and the size correction then make its level too deep, so that isn't settled. In our tests such acceptors came out 0.15 to 0.35 eV deeper than measured.", "As the Fermi level rises through the gap, the defect's charge seems to go from 0 to −1, then −2, then −3. (0/−1) isn't settled: at a charge of 0, a further hole may well be held like the one before it, but this method can't show by how much. (−1/−2) isn't settled: at a charge of −1, a further hole may well be held like the one before it, but this method can't show by how much. (−2/−3) isn't settled, and came out 0.84 eV above the valence-band top and 1.15 eV below the conduction-band bottom. It isn't known whether the defect can turn positive.", "Counting from the valence-band top, the study from r²SCAN+rVV10's energies, in the same gap, has (0/−1) not settled; (−1/−2) not settled; (−2/−3) not settled. Not all of that study's levels are settled.", "At a charge of −2, with one unpaired electron, its 8 nearest S (at first 2.84 Å away) move about 0.2 Å outwards. At a charge of −3, its 8 nearest S (at first 2.84 Å away) move about 0.15 Å outwards.", "At a charge of −2 a carrier has a wide orbital, which in so small a cell gains up to 0.11 eV too much by exchange with itself, so it may be bound that much less.", "The study in r²SCAN has these doubts, which the hybrid hasn't tested. Two or more of the vacancy's holes can bond the anions around it in many ways, and the search began from few of those. In our tests on cations' vacancies a wider one lowered some states by over 1 eV, and changed the stable charges of 25 of 38, mostly by adding a positive one low in the gap. So at the charges that hold that many holes the energy may be too high, and a stable charge or a level may be missing or wrong."], "on_the_method": {"known_error": "This sort of defect wasn't checked systematically, but donors' levels deeper than 0.1 eV were 0.3 eV from measured ones on average, and anion vacancies' 0.5 eV."}}, "run_times": {"this_property": ["Our DFT code, r²SCAN single point, 2 runs (12 atoms): 5 s (36 k-points) and 10 s (150 k-points) on 4 vCPUs (AMD EPYC).", "Our DFT code, r²SCAN single point with band energies (12 atoms, 36 k-points, bands at 65 k-points): 7 s on 16 vCPUs (AMD EPYC).", "Our DFT code, r²SCAN single point with band energies, 2 runs (12 atoms): 7 s (36 k-points, bands at 17 k-points) and 8 s (64 k-points, bands at 4 k-points) on 4 vCPUs (AMD EPYC).", "Our DFT code, HSE06 single point with band energies (12 atoms, 64 k-points, bands at 1 k-point): 84 s on 16 vCPUs (AMD EPYC).", "Our DFT code, r²SCAN DFPT Γ-point phonons, permittivity and Born charges with their ground state (12 atoms, 64 k-points, 64-point k-mesh for the field's response in a reduced basis, 672-point k-mesh for the sum of the electric susceptibility): 3.4 min on 16 vCPUs (AMD EPYC).", "pydefect, finite-size charge corrections, 24 runs: 1 to 3 s each on 4 vCPUs (AMD EPYC), summing to 53 s.", "Its runs, timed or not, include those on the perfect crystal, and the semilocal search for the defect's structures."]}}